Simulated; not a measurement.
{"formula": "MnFe(BO3)2", "space_group": "P-1", "property": "magnetic ordering temperature, exchange couplings and magnons", "method": {"name": "r²SCAN+U (U = 1.7 eV on Mn and 2.5 eV on Fe) fit to collinear orders' energies, with a classical Monte Carlo", "program": "The DFT code and UppASD 6.0.2", "known_error": "On oxides and fluorides with a U it was mostly too low, and came within a quarter of the measured ordering temperature for 7 of 9 in our first test but only 1 of 11 in a second, where it gave 0.1 to 2 times the measured one, and it was far too high for a ferromagnetic iodide."}, "notes": ["The couplings are from the energies of collinear orders, with the relaxed crystal held. 27 runs were made, in cells of up to 20 atoms. The k-meshes have 100 to 210 points.", "In a ferrimagnet the Curie–Weiss temperature describes only the susceptibility far above the transition, and says little about the transition itself.", "The Curie–Weiss temperature is much rougher than an ordering temperature, and can have the wrong sign where couplings compete.", "A coupling's neighbours are the number of such pairs that an atom of its first site has, on average.", "With a U the couplings and magnons may still be too strong. Classical spins order too low, which can hide that in the temperature.", "The remaining notes are on the crystal's structure and ground state.", "In our tests on oxides, the gap in r²SCAN with a U missed measured ones by 0.5 eV on average, and was about as often too wide as too narrow.", "r²SCAN+U can choose the wrong magnetic order, or give one to a crystal that really has none.", "With a U, an order of the d orbitals can distort a crystal far more than it really does."], "caution": "Some of these results are doubtful; see the notes after them.", "values": {"curie_temperature_K": 148, "mean_field_temperature_K": 223, "curie_weiss_temperature_K": -246, "model_keeps_the_order": true, "magnon_bandwidth_meV": 30, "spin_wave_stiffness_meV_Å2": 410, "exchange_stiffness_pJ_per_m": 1.8, "mean_spins_with_what_they_induce_μB": {"Mn": 4.0, "Fe": 5.0}, "chief_couplings": [{"pair": "Mn–Fe", "distance_Å": 3.56, "neighbours": 2, "spins": "opposed", "J_meV": -6.5}, {"pair": "Mn–Fe", "distance_Å": 3.58, "neighbours": 2, "spins": "opposed", "J_meV": -5.2}, {"pair": "Mn–Fe", "distance_Å": 3.71, "neighbours": 2, "spins": "opposed", "J_meV": -17.5}, {"pair": "Mn–Fe", "distance_Å": 5.79, "neighbours": 2, "spins": "opposed", "J_meV": -1.3}, {"pair": "Fe–Fe", "distance_Å": 4.61, "neighbours": 2, "spins": "parallel", "J_meV": -1.3}, {"pair": "Fe–Fe", "distance_Å": 4.72, "neighbours": 2, "spins": "parallel", "J_meV": -1.3}, {"pair": "Fe–Fe", "distance_Å": 5.67, "neighbours": 2, "spins": "parallel", "J_meV": -0.9}]}, "structure": {"cell": {"a": 4.577, "b": 4.613, "c": 5.45, "alpha": 89.64, "beta": 66.17, "gamma": 61.84}, "sites": [["Mn", "1a", 0, 0, 0], ["Fe", "1g", 0, 0.5, 0.5], ["B", "2i", 0.488, 0.7596, 0.2478], ["O", "2i", 0.1981, 0.0521, 0.2423], ["O", "2i", 0.2102, 0.236, 0.7552], ["O", "2i", 0.4762, 0.471, 0.2603]], "relaxed_in": "r²SCAN+U (U = 1.7 eV on Mn and 2.5 eV on Fe)", "starting_structure": "a calculated one from the Open Quantum Materials Database"}, "ground_state": {"method": "r²SCAN+U", "program": "dft", "energy_above_hull_meV_per_atom": 10, "magnetic_order": "ferrimagnetic"}, "notes_on_the_results": {"notes": ["They are fitted to E = −Σ J e·e over pairs of unit vectors, so a positive J favours parallel spins. There are 16 couplings, out to 5.8 Å, which take in those of longer bonds. Of the couplings, 9 are too small to tell from none, and taken as none. The fit misses the energies by 0.63 meV per spin, where those energies span 62 meV per spin. With only 7 of the couplings it misses by 1.4, so the others may be standing in for something else, and the results are rough.", "All of one atom's couplings add up to: Mn +61.0, Fe +54.1 meV. In such a sum each counts as positive where it favours this order. In the model, parallel spins lie 61 meV per spin above this order, with the structure held.", "In the model this order is stable against every small turn, so no spiral, canting or other order lies lower.", "The magnons are from linear spin-wave theory without anisotropy. Their stiffness is the geometric mean of three principal values that run from 250 to 950 meV Å².", "With the same couplings, quantum spins that all had one S would have mean-field and Curie–Weiss temperatures (S + 1)/S times as large as these classical ones. But the model's moments differ in size, and if the real spins do too, no such factor holds.", "The remaining notes are on the crystal's structure and ground state.", "The crystal's relaxation began in space group R-3 with 10 atoms in the primitive cell, and didn't keep that symmetry."]}, "run_times": {"this_property": ["r²SCAN+U single point, 27 runs (spin-polarised): from 9 s (10 atoms, 210 k-points) to 20 s (20 atoms, 120 k-points) on 16 vCPUs (AMD EPYC), summing to 6.8 min.", "UppASD, classical Heisenberg Monte Carlo temperature scan with the model's ground state and spin waves (2 spins and 11 couplings per cell, supercells of some thousands of spins): 20 s on 16 vCPUs (AMD EPYC).", "Together these used 1.9 vCPU-hours."]}}